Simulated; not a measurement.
{"formula": "Tl2PbPo2", "space_group": "R-3m", "property": "orbital make-up of the electronic states", "method": {"name": "r²SCAN+rVV10, with Löwdin's projections of the states", "program": "our DFT code", "known_error": "In our tests on 61 crystals, our DFT code and VASP agreed within 0.05 eV on a centre and 1 point on a share nine times in ten, but another choice of orbitals often changes a share by 10 to 60% of itself, and typically moves a centre by 0.1 eV, or by 0.3 for an early metal's d and 0.7 for a metal's p."}, "notes": ["Our DFT code projects the states on free atoms' orbitals, made orthogonal by Löwdin's method, and our own script averages over energy, so counts and shares are approximate.", "A shell's centre is the mean energy of the middle 80% of its filled states, over all its element's atoms, and its marks are the means around their 10% and 90% points. Its count includes its share of the bonds, so a formally empty shell has one too.", "Energies are from the valence-band top, and states are counted down to −17 eV. A shell may have gaps between its marks, so its centre is a mean and needn't be a level. Weight in a distant band can pull a mark far out, and the centre too.", "The shares of the highest filled and the lowest empty state are means over any states that are degenerate with them. Those within 0.3 eV can differ, since a flatter band nearby can outweigh that state.", "The rest of the states lies in shells that aren't named, such as most elements' outer s, or in no orbital, as between the atoms.", "These states are calculated without spin–orbit coupling, which would split Pb 6p, Po 6p and Tl 6p, and could mix or swap the make-up of the band edges.", "The remaining notes are on the crystal's structure and ground state.", "Nearly all the compounds of Po from which the hull is built are copies of like elements' compounds, so a missing competing phase is likelier than usual.", "Without spin–orbit coupling, the gap in r²SCAN+rVV10 of a compound of Pb, Bi or Po can be far wider than the real one, as it is in PbTe and Bi₂Te₃.", "With spin–orbit coupling a gap in r²SCAN+rVV10 is usually too narrow, so it needn't be nearer the real one than the gap without."], "structure": {"cell": {"a": 4.791, "c": 27.035}, "sites": [["Tl", "6c", 0, 0, 0.2013], ["Pb", "3a", 0, 0, 0], ["Po", "6c", 0, 0, 0.4013]], "relaxed_in": "r²SCAN+rVV10", "starting_structure": "a guess, made by putting other elements into another crystal's structure, with its cell estimated from like compounds, by learned potentials and a fit to DFT's volumes"}, "values": {"filled_shells": {"Tl 6s": {"electrons_per_atom": 1.7, "centre_eV": -5.75, "lower_mark_eV": -7.4, "upper_mark_eV": -1.7}, "Tl 6p": {"electrons_per_atom": 1.3, "centre_eV": -3.57, "lower_mark_eV": -11.2, "upper_mark_eV": -1.0}, "Pb 6s": {"electrons_per_atom": 1.9, "centre_eV": -8.09, "lower_mark_eV": -9.2, "upper_mark_eV": -2.9}, "Pb 6p": {"electrons_per_atom": 1.8, "centre_eV": -2.9, "lower_mark_eV": -9.3, "upper_mark_eV": -1.4}, "Po 6p": {"electrons_per_atom": 4.3, "centre_eV": -2.09, "lower_mark_eV": -5.4, "upper_mark_eV": -0.8}}, "shares_within_0.3_eV_of_the_valence_band_top_percent": {"Po 6p": 64, "Tl 6s": 17, "Pb 6p": 8, "Tl 6p": 4, "Pb 6s": 4, "the rest": 3}, "shares_within_0.3_eV_of_the_conduction_band_bottom_percent": {"Tl 6p": 49, "Pb 6p": 28, "Po 6p": 5, "Tl 6s": 5, "the rest": 13}, "shares_of_the_highest_filled_state_percent": {"Po 6p": 66, "Tl 6s": 22, "Pb 6s": 10, "the rest": 2}, "shares_of_the_lowest_empty_state_percent": {"Tl 6p": 55, "Pb 6p": 27, "Tl 6s": 5, "Po 6p": 1, "the rest": 13}}, "ground_state": {"method": "r²SCAN+rVV10", "program": "our DFT code", "energy_above_hull_meV_per_atom": 35, "magnetic_order": "none"}, "notes_on_the_results": {"notes": ["The remaining notes are on the crystal's structure and ground state.", "The crystal's relaxation began in space group C2/m with 5 atoms in the primitive cell, and ended within 0.03 Å of the higher symmetry of space group R-3m.", "Spin–orbit coupling takes the ground state's density of states at the Fermi level from 0.00 to 0.03 per eV per atom."]}, "run_times": {"this_property": ["Our DFT code, r²SCAN+rVV10 single point with density of states (5 atoms, 7×7×7 k-mesh, 14×14×14 k-mesh for the density of states): 19 s on 16 vCPUs (AMD EPYC)."]}}